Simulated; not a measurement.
{"formula": "TlLuS2", "space_group": "R-3m", "property": "Seebeck coefficient against doping and temperature", "of": {"carriers": "electrons"}, "method": {"name": "Boltzmann equation at a constant relaxation time, on HSE06's bands with spin–orbit coupling, as our own script fitted them to its levels and r²SCAN's", "program": "The DFT code and BoltzTraP2 26.3.1", "known_error": "In our only tests with gaps over 1 eV in r²SCAN, on three oxides and TiCoSb, whose gaps reach 2.2 eV, it fell short of all 14 measured coefficients, typically by a third."}, "notes": ["BoltzTraP2 interpolated the bands from 232 k-points that symmetry leaves distinct, and misses further points near the edges by about 1 meV.", "Each mass is that of one parabolic band with as many electrons and the same conductivity or Seebeck coefficient.", "The values without an axis are for grains of all orientations side by side.", "While one sign of carrier conducts, the coefficient depends on how the relaxation time changes with energy, and not on its length. The second set of values has scattering in proportion to the density of states, which in doped crystals missed measurements by more, nearly always falling short, and sometimes had the wrong sign.", "The highest power factor is sought among the dopings of 10¹⁷ to 10²¹ per cm³ that give the coefficient the carriers' own sign, and leave the Fermi level within 0.5 eV of the gap.", "Doping only moves the Fermi level in the static crystal's bands, which is crude at 10²¹ per cm³. Phonon drag and polarons are left out, and whether the crystal can be so doped or so heated isn't calculated.", "The remaining notes are on the crystal's structure and ground state.", "The gap in r²SCAN is typically 20 to 30% too narrow, by our tests.", "With spin–orbit coupling a gap in r²SCAN is usually too narrow, so it needn't be nearer the real one than the gap without."], "caution": "Some of these results are doubtful; see the notes after them.", "values": {"net_doping_per_cm3": [1e+18, 1e+19, 1e+20, 1e+21], "seebeck_coefficient_microvolt_per_K": {"300 K": [-559, -362, -174, -48], "600 K": [-646, -448, -254, -91], "900 K": [-697, -499, -303, -126]}, "seebeck_coefficient_with_scattering_by_density_of_states_microvolt_per_K": {"300 K": [-513, -318, -139, -28], "600 K": [-601, -404, -212, -55], "900 K": [-648, -450, -255, -79]}, "seebeck_coefficient_by_axis_microvolt_per_K": {"a": {"300 K": [-563, -366, -178, -52], "600 K": [-653, -455, -261, -98], "900 K": [-707, -509, -313, -136]}, "c": {"300 K": [-553, -356, -168, -41], "600 K": [-636, -438, -243, -77], "900 K": [-681, -483, -286, -105]}}, "conductivity_over_relaxation_time_1e18_per_ohm_m_s": {"300 K": [0.037, 0.37, 3.7, 37], "600 K": [0.037, 0.37, 3.7, 36], "900 K": [0.036, 0.36, 3.6, 35]}, "conductivity_over_relaxation_time_by_axis_1e18_per_ohm_m_s": {"a": {"300 K": [0.032, 0.32, 3.3, 35], "600 K": [0.033, 0.33, 3.4, 35], "900 K": [0.034, 0.34, 3.4, 35]}, "c": {"300 K": [0.047, 0.47, 4.6, 39], "600 K": [0.044, 0.44, 4.3, 37], "900 K": [0.041, 0.41, 4.0, 34]}}, "undoped_seebeck_coefficient_microvolt_per_K": {"900 K": 284}, "undoped_seebeck_coefficient_with_scattering_by_density_of_states_microvolt_per_K": {"900 K": 821}, "undoped_seebeck_coefficient_by_axis_microvolt_per_K": {"a": {"900 K": 16}, "c": {"900 K": 508}}, "undoped_conductivity_over_relaxation_time_1e18_per_ohm_m_s": {"900 K": 0.00038}, "undoped_conductivity_over_relaxation_time_by_axis_1e18_per_ohm_m_s": {"a": {"900 K": 0.00026}, "c": {"900 K": 0.00061}}, "undoped_carriers_of_each_sign_per_cm3": {"900 K": 3500000000000000.0}, "fermi_level_above_the_conduction_band_bottom_eV": {"300 K": [-0.1, -0.04, 0.03, 0.22], "600 K": [-0.26, -0.14, -0.01, 0.21], "900 K": [-0.44, -0.26, -0.07, 0.19]}, "conductivity_mass_in_electron_masses": {"300 K": [0.77, 0.77, 0.76, 0.77], "600 K": [0.76, 0.76, 0.76, 0.78], "900 K": [0.78, 0.78, 0.78, 0.82]}, "seebeck_mass_in_electron_masses": {"300 K": [1.7, 1.7, 1.6, 1.6], "600 K": [1.6, 1.6, 1.6, 1.6], "900 K": [1.6, 1.6, 1.6, 1.6]}, "highest_power_factor_over_relaxation_time_1e10_W_per_m_K2_s": {"300 K": 12, "600 K": 32, "900 K": 55}, "doping_at_that_power_factor_per_cm3": {"300 K": 2e+20, "600 K": 5e+20, "900 K": 7e+20}, "seebeck_coefficient_at_that_power_factor_microvolt_per_K": {"300 K": -134, "600 K": -135, "900 K": -146}, "gap_of_these_bands_eV": 1.6}, "structure": {"cell": {"a": 3.924, "c": 22.548}, "sites": [["Tl", "3a", 0, 0, 0], ["Lu", "3b", 0, 0, 0.5], ["S", "6c", 0, 0, 0.2314]], "relaxed_in": "r²SCAN", "starting_structure": "a calculated one from the Materials Project"}, "ground_state": {"method": "r²SCAN", "program": "dft", "energy_above_hull_meV_per_atom": 0, "magnetic_order": "none"}, "notes_on_the_results": {"notes": ["The bands are r²SCAN's, corrected by a fit to HSE06's own levels at 58 k-points. Near the edges the fit misses a point that is left out of it by about 3 meV, on average.", "The bands have a gap of 1.60 eV, against a gap of 1.28 eV in r²SCAN with spin–orbit coupling.", "Within 0.3 eV of their bottom, the conduction bands have minima at the zone-boundary point k = (0, 0.5, 1) (3 valleys). Here k is in the reciprocal axes of the conventional cell. Valleys with a barrier of under 15 meV between them count as one.", "The undoped values hang on the gap, and the coefficient above all on the assumption that electrons and holes have the same relaxation time. At 900 K they hold only for a perfect crystal, since a real one's defects can outnumber so few carriers. At 900 K the coefficient can be tens of μV/K off, since the sums count no state over 18 kT from the Fermi level. At 300 and 600 K the gap is too wide for the sums to give them."]}, "run_times": {"this_property": ["r²SCAN+SOC single point with band energies, 5 runs (4 atoms, 100 k-points): from 6 s (bands at 12 k-points) to 14 s (bands at 62 k-points) on 4 vCPUs (AMD EPYC), summing to 48 s.", "r²SCAN+SOC single point with band energies (4 atoms, 100 k-points, bands at 125 k-points): 7 s on 16 vCPUs (AMD EPYC).", "Gaussian-process model of a hybrid's correction to the bands, 3 runs: 1 s each on 4 vCPUs (AMD EPYC), summing to 3 s.", "HSE06+SOC single point with band energies, 2 runs (4 atoms, 81 k-points, light settings): 46 s (bands at 20 k-points) and 81 s (bands at 26 k-points) on 16 vCPUs (AMD EPYC).", "BoltzTraP2, band interpolation and Boltzmann transport (4 atoms, 4 bands, 232 irreducible k-points): 12 s on 4 vCPUs (AMD EPYC).", "BoltzTraP2, band interpolation and search for valleys (4 atoms, 4 bands, 232 irreducible k-points): 10 s on 4 vCPUs (AMD EPYC).", "Together these used 41 vCPU-minutes."]}}